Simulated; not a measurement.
{"formula": "TlNiAsO4", "space_group": "R-3", "property": "altermagnetism and spin splitting", "method": {"name": "r²SCAN+U (U = 2.4 eV on Ni)", "program": "dft", "known_error": "Its classing of a given order agreed with a second analysis for all 137 antiferromagnets in our tests, so it is as sure as the calculated order and structure."}, "notes": ["The values leave out spin–orbit coupling.", "The remaining notes are on the crystal's structure and ground state.", "In our tests on oxides of divalent Mn or Ni, the gap in r²SCAN with a U was mostly too narrow, by up to 1.8 eV.", "With spin–orbit coupling a gap in r²SCAN+U is usually too narrow, so it needn't be nearer the real one than the gap without.", "r²SCAN+U can choose the wrong magnetic order, or give one to a crystal that really has none."], "caution": "The crystal's structure or ground state is in some doubt; see the notes after the results.", "structure": {"cell": {"a": 4.988, "c": 30.207}, "sites": [["Tl", "6c", 0, 0, 0.2115], ["Ni", "6c", 0, 0, 0.3346], ["As", "6c", 0, 0, 0.0574], ["O", "6c", 0, 0, 0.1128], ["O", "18f", 0.0048, 0.344, 0.6271]], "relaxed_in": "r²SCAN+U (U = 2.4 eV on Ni)", "starting_structure": "a calculated one from the Open Quantum Materials Database"}, "values": {"is_altermagnet": false, "largest_spin_moment_within_a_sphere_μB": 1.71}, "ground_state": {"method": "r²SCAN+U", "program": "dft", "energy_above_hull_meV_per_atom": 0, "magnetic_order": "antiferromagnetic"}, "notes_on_the_results": {"notes": ["In the calculated order, spins are opposed in 1/3 of the Ni–Ni pairs at 2.88 Å. The real crystal's pattern can be another.", "It isn't an altermagnet, since a translation takes one spin's atoms to the other's, which makes the two spins' bands the same at every k-point. None of the orders that were searched is one.", "The remaining notes are on the crystal's structure and ground state.", "The ground state's band edges weren't searched for again with spin–orbit coupling, so its gap with that may be too wide."]}}